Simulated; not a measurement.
{"formula": "Mg6NiMnO8", "space_group": "P4/mmm", "property": "refractive index and optical absorption", "method": {"name": "r²SCAN+U by independent particles, moved to HSE06's gap, without excitons, local fields, phonons or spin–orbit coupling", "program": "dft", "known_error": "We have no test on magnets, and in our tests on 54 other crystals with direct gaps over 1.2 eV, it missed the refractive index measured below the gap by 3% on average."}, "notes": ["In a magnet one shift for all transitions is crude, and those within an ion's own shell, which colour many such crystals, are missing.", "The onsets share the error of HSE06's gap. In our tests on 44 magnetic insulators of 3d metals, HSE06 missed the measured gap, mostly an edge of absorption, by 0.7 eV on average, and was usually too wide.", "The remaining notes are on the crystal's structure and ground state.", "In our tests on oxides, the gap in r²SCAN with a U missed measured ones by 0.5 eV on average, and was about as often too wide as too narrow.", "r²SCAN+U can choose the wrong magnetic order, or give one to a crystal that really has none."], "caution": "Some of these results are doubtful; see the notes after them.", "values": {"refractive_index_at_long_wavelengths": 1.79, "electronic_permittivity": 3.21, "refractive_index_at_589_nm": 1.82, "refractive_index_at_589_nm_by_polarisation": {"across c": 1.83, "along c": 1.8}, "birefringence_at_long_wavelengths": 0.029, "birefringence_at_589_nm": 0.035, "abbe_number": 43, "onset_of_direct_absorption_at_1_per_μm_eV": 3.6, "onset_above_band_gap_eV": 0.31, "onset_of_direct_absorption_at_10_per_μm_eV": 5.74, "direct_absorption_at_589_nm_per_μm": 0, "efficiency_of_an_ideal_solar_cell_0.5_μm_thick_by_direct_absorption_percent": 0.6}, "structure": {"cell": {"a": 4.243, "c": 8.473}, "sites": [["Mg", "1a", 0, 0, 0], ["Mg", "1c", 0.5, 0.5, 0], ["Mg", "4i", 0, 0.5, 0.249], ["Ni", "1b", 0, 0, 0.5], ["Mn", "1d", 0.5, 0.5, 0.5], ["O", "2e", 0, 0.5, 0.5], ["O", "2f", 0, 0.5, 0], ["O", "2g", 0, 0, 0.2501], ["O", "2h", 0.5, 0.5, 0.2419]], "relaxed_in": "r²SCAN+U (U = 2.4 eV on Ni and 1.7 eV on Mn)", "starting_structure": "a calculated one from the Materials Project"}, "ground_state": {"method": "r²SCAN+U", "program": "dft", "energy_above_hull_meV_per_atom": 20, "magnetic_order": "antiferromagnetic"}, "notes_on_the_results": {"notes": ["Every transition is moved up by 1.24 eV, which makes the least direct gap 3.59 eV, as in HSE06. The band gap in HSE06 is 3.29 eV, and without phonons nothing is absorbed between the two. The calculated cell, of 32 atoms, is nearly 16 copies of a smaller one, whose bands it folds together, so the least direct gap here may be an indirect gap of that smaller cell.", "The transition across r²SCAN+U's least direct gap is weak: its Kane energy 2|p|²/m is 0.05 eV, as a mean over polarisations (0.07 across c and 0.00 along c). The first transition at that point whose mean Kane energy is 1 eV or more lies 2.17 eV higher.", "Some polarisation reaches 1 per μm at 3.59 eV, but from 3.94 to 5.00 eV none does, and only at 5.33 eV do they all. By axis, it is first reached at 3.59 eV across c and 5.33 eV along c. In between, the strongest absorption falls back to 0.01 per μm, at 4.34 eV.", "Up to 11 eV, the mean ε₂, smoothed by 0.1 eV, has peaks of 1.6 at 5.9 eV, 2.3 at 7.3 eV and 2.8 at 10.6 eV.", "The order of its spins splits polarisations that the given structure makes alike, so the spread of the onsets is unsure, and the birefringence may owe something to that order.", "A weaker band lies below the main absorption, and the onset at 1 per μm may be either's.", "The remaining notes are on the crystal's structure and ground state.", "Another structure of this formula, one from the Materials Project in space group P4/mmm too but with its atoms arranged differently, lies 6 meV per atom below the crystal.", "The lowest calculated mixture of competing phases rests on the fitted energy of Ni, with which that metal's compounds are usually off by 0.1 eV for each of its atoms, and seldom by over 0.3. Alloys and other metal-rich compounds of Ni are left out in r²SCAN+U, and one of them might lower the mixture."]}, "run_times": {"this_property": ["HSE06 single point with band energies (32 atoms, 32 k-points, bands at 3 k-points, spin-polarised): 58 s on 16 vCPUs (AMD EPYC).", "r²SCAN+U single point with independent-particle optics (32 atoms, 150 k-points, 75-point k-mesh for the optics, 237 bands, k·p interpolation between the k-points, spin-polarised): 86 s on 16 vCPUs (AMD EPYC).", "r²SCAN+U single point with independent-particle optics (32 atoms, 150 k-points, 1 k-point for the optics, 62 empty bands, spin-polarised): 65 s on 16 vCPUs (AMD EPYC).", "Together these used 56 vCPU-minutes."]}}